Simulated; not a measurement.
{"formula": "BaZn2Sn2O7", "space_group": "I4/mmm", "property": "lattice thermal conductivity", "of": {"temperature_K": 600}, "method": {"name": "the phonons' Boltzmann equation with three-phonon, four-phonon and isotope scattering, and wave-like tunnelling between branches, on forces from r²SCAN", "program": "The DFT code, phono3py 4.13 and FourPhonon 1.3, with our own scripts for the force constants", "known_error": "In our tests near 300 K, some in PBEsol, crystals that were too anharmonic for this method or had imaginary modes came out at 0.3 to 4 times the measured value."}, "notes": ["The crystal is taken as perfectly ordered, and any mixing of its elements on one kind of site, as in a solid solution, would usually lower the conductivity, and greatly if their masses differ widely.", "Wavevectors q are in the reciprocal axes of the conventional cell.", "The values leave out spin–orbit coupling.", "The remaining notes are on the crystal's structure and ground state.", "The gap of an oxide of Zn, Cd, In or tetravalent Sn in r²SCAN is often half the real one."], "caution": "Some of these results are doubtful; see the notes after them.", "structure": {"cell": {"a": 4.156, "c": 17.29}, "sites": [["Ba", "2a", 0, 0, 0], ["Zn", "4d", 0, 0.5, 0.25], ["Sn", "4e", 0, 0, 0.3831], ["O", "2b", 0, 0, 0.5], ["O", "4e", 0, 0, 0.2649], ["O", "8g", 0, 0.5, 0.1212]], "relaxed_in": "r²SCAN", "starting_structure": "a calculated one from the Alexandria database"}, "values": {"conductivity_W_per_m_K": null}, "ground_state": {"method": "r²SCAN", "program": "dft", "energy_above_hull_meV_per_atom": 75, "magnetic_order": "none"}, "notes_on_the_results": {"notes": ["The conductivity isn't settled, since at 600 K the calculated widths of its phonons are on average 29.4% of their frequencies, counting none as over 100%, and we trust this perturbation theory only up to 8%. Without four-phonon scattering, whose calculated rates are unsure once they are so high, the mean width would be 19.2%. The fitted force constants give no imaginary phonon.", "The solution itself came to 1.46 W/(m K), as a mean over directions. That and the figures below may be far off, and count as no values. In our tests, crystals that were too anharmonic mostly came out at 0.4 to 0.9 times their measured conductivities, but CuI at 4 times. The force constants were fitted to the forces in 76 randomly displaced supercells, with Born charges found by perturbation theory with r²SCAN.", "By direction, the solution came to 1.57 W/(m K) in the plane of a and b, and 1.23 along c.", "The heat capacity is 3.14 MJ/(m³ K). In displacements as large as classical thermal motion's, the cubic forces are 21% of the harmonic ones. The strongest bonds set that figure, which says little of a loosely held atom. Over all the modes, most of which carry little heat, the phonons' widths are on average 29.4% of their frequencies, and would be 19.2% without four-phonon scattering. Four-phonon collisions make 23% of the scattering of those that carry the heat.", "Half of the heat is carried by phonons below 57 cm⁻¹, and nine tenths below 422, in a spectrum that reaches 772. Half is carried by free paths of over 6.1 nm, in modes that hold 0.35% of the heat capacity. Half is carried by phonons that are faster than 3.1 km/s, and half by those that live longer than 2.3 ps. These medians follow whichever modes still carry the heat, so more scattering can raise them.", "By frequency, in steps of 100 cm⁻¹ from zero, the shares of the heat are 63, 14, 8, 4, 4 and 6%, with 1% above 600. By branch, counted from the lowest at each wavevector, the first 6 carry 10, 42, 9, 1, 1 and 1%, and the other 30 together 35%.", "These are the 8 modes with the largest shares of the heat on this mesh of 726 wavevectors, each with its number of equivalent wavevectors, its frequency, speed and lifetime, and their joint share: branch 2 at q = (1/11, 0, 0), ×4, 26 cm⁻¹, 3.5 km/s, 27 ps, 12.9%; branch 2 at q = (1/11, 0, 1/3), ×8, 34 cm⁻¹, 3.4 km/s, 11 ps, 8.7%; branch 2 at q = (1/11, 0, 2/3), ×8, 51 cm⁻¹, 3.1 km/s, 7.3 ps, 3.5%; branch 1 at q = (1/11, 0, 0), ×4, 25 cm⁻¹, 3.4 km/s, 6.7 ps, 3.0%; branch 1 at q = (0, 0, 1/3), ×2, 23 cm⁻¹, 3.5 km/s, 14 ps, 2.9%; branch 2 at q = (0, 0, 1/3), ×2, 23 cm⁻¹, 3.5 km/s, 14 ps, 2.9%; branch 3 at q = (1/11, 1/11, 0), ×4, 65 cm⁻¹, 5.9 km/s, 2.5 ps, 2.9%; branch 2 at q = (2/11, 0, 1/3), ×8, 54 cm⁻¹, 3.0 km/s, 5.5 ps, 2.6%. The modes nearest Γ also stand for the longer waves that the mesh misses, so their shares, and those of the lowest frequencies, depend on the mesh. The four-phonon rates are sampled at random, so the lifetime and share of a mode that is scattered mostly that way can be far off.", "It would be 25% higher without four-phonon scattering, the same with one isotope of each element, and the same by relaxation times, which treat every collision as resisting the flow. Tunnelling between modes gives 49% of it, or 0.72 W/(m K), which is left out of the shares of the heat above. Our own correction for the longest sound waves, which phono3py's mesh samples poorly, gives 8% of the conductivity. In grains of 100 nm, whose walls scatter every phonon, it is 1.33 W/(m K), or 91% as much. That includes 0.72 W/(m K) of tunnelling, which was calculated again with the walls' scattering added to the modes' widths. Of the heat in those grains, tunnelling aside, half is carried below 74 cm⁻¹ and nine tenths below 471, and the lowest three branches carry 53%. With tunnelling, the conductivity within such a grain is 1.43 W/(m K) along a, 1.43 along b and 1.12 along c. Tunnelling isn't calculated again for the mean values without four-phonon scattering and with one isotope of each element, but is held at 0.72 W/(m K).", "By the fitted force constants, the lowest optical mode at Γ is 103 cm⁻¹, moving the atoms mostly perpendicular to c, with 64% of its kinetic energy on Ba and 30% on Zn; and the lowest mode of the waves that double the cell, at the zone-boundary point q = (0, 0, 1), is 59 cm⁻¹, moving the atoms mostly perpendicular to c, with 50% of its kinetic energy on Ba and 39% on Sn. A mode can be low because its atoms are heavy, so these shares needn't show which atom is held most loosely.", "At 600 K its phonons are strongly damped. Heat then also shifts their frequencies, which is left out, and can change the value by a third or more.", "A separate calculation of its harmonic spectrum, by frozen waves, found no imaginary mode at its own wavevectors."]}, "run_times": {"this_property": ["Drawing of randomly displaced supercells: 2 s on 4 vCPUs (AMD EPYC).", "r²SCAN single point, 56 runs: from 6 s (48 atoms, 12 k-points) to 28 s (60 atoms, 2×2×2 k-mesh) on 16 vCPUs, summing to 12 min.", "r²SCAN single point, 24 runs: from 20 s to 39 s (both of those: 48 atoms, 2×2×2 k-mesh) on 4 vCPUs (Intel Xeon), summing to 12 min.", "r²SCAN DFPT permittivity and Born charges with their ground state (12 atoms, 100 k-points, further k-points of its own for the field's response): 13 s on 16 vCPUs (Intel Xeon).", "phono3py and FourPhonon, phonon Boltzmann transport with three-phonon scattering and randomly sampled four-phonon processes, after a fit of force constants to given forces (12 atoms, 726 three-phonon q-points): 4.1 min on 16 vCPUs (AMD EPYC).", "Together these used 5.2 vCPU-hours."]}}